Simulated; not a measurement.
{"formula": "KF", "space_group": "Fm-3m", "property": "an insulator's quasiparticle gap, as photoemission measures it", "method": {"name": "G₀W₀, starting from the crystal as relaxed in r²SCAN", "program": "dft", "settings": {"start": "PBE"}, "as_run": ["G₀W₀ from PBE, by the DFT code, on the structure that r²SCAN relaxed in the DFT code, with the screening's full dependence on frequency and without spin–orbit coupling or phonons."], "by_quantity": ["band gap, least direct gap: G₀W₀ from PBE"], "in_general": "One step of many-body perturbation theory corrects a starting functional's band edges for screened exchange and correlation. Excitons, phonons and spin–orbit coupling, which usually lower absorption edges, are left out. Started from r²SCAN it averaged 0.1 eV above 24 simple solids' measured gaps, and started from HSE06 0.3, scattering by 0.2. From r²SCAN, shallow filled d levels left gaps too narrow, by 1.4 eV in CuCl and 0.5 in ZnO, probably partly because our basis is incomplete. The DFT code calculates the quasiparticle levels. Our own scripts extrapolate them in plane waves and k-points, interpolate the corrections onto the crystal's denser bands, and for heavy atoms may estimate spin–orbit coupling from its effect in r²SCAN.", "caveats": ["One step of GW depends on its start. From PBE it usually leaves gaps too narrow, most with shallow filled d levels, or where it more than doubles PBE's gap."]}, "notes": ["G₀W₀ from PBE, by the DFT code, on the structure that r²SCAN relaxed in the DFT code, with the screening's full dependence on frequency and without spin–orbit coupling or phonons."], "values": {"band_gap_by_G₀W₀_from_PBE_in_eV": 10.37, "least_direct_gap_by_G₀W₀_from_PBE_in_eV": 10.37, "excess_of_the_least_direct_gap_over_the_band_gap_by_G₀W₀_from_PBE_in_eV": 0}, "structure": {"cell": {"a": 5.318}, "sites": [["K", "4a", 0, 0, 0], ["F", "4b", 0.5, 0.5, 0.5]], "relaxed_in": "r²SCAN", "starting_structure": "a measured one from the Crystallography Open Database"}, "notes_on_the_results": {"notes": ["Band gap by G₀W₀: 10.37 eV, direct, at Γ. Other k-points, in another valley or along a flat band, lie so near an edge in energy that whether the gap is direct is too close to tell. Taken at face value, the valence band is 0.01 eV lower at a point near k = (0.18, 0.18, 0) than at Γ. Here k is in the reciprocal axes of the conventional cell.", "In PBE, G₀W₀'s two edge states lie 6.26 eV apart. With bare exact exchange in place of PBE's exchange and correlation they would lie 18.1 eV apart, so screening takes back 7.7 eV. The quasiparticles' weights Z are 0.79 at the top and 0.89 at the bottom.", "Convergence: 128 k-points, with the screening and the empty bands cut off at 100 eV, give an unconverged 9.67 eV. Extrapolating the mesh, from 64 and 128 points, changes that by −0.01 eV. Extrapolating the basis, by runs with harder PAW files and cutoffs of up to 600 eV on a coarser mesh, changes it by +0.71 eV. The numerical error is about ±0.10 eV, mostly from the basis."], "on_the_method": {"caveats": ["The numerical error is about ±0.10 eV, mostly from the basis."], "uncertainty_of_the_calculation": {"band gap": "0.1 eV"}}}, "run_times": {"this_calculation": ["G₀W₀@PBE quasiparticle energies with their ground state, 6 runs (2 atoms): from 2 s (2×2×2 k-mesh, 93 bands, 100 eV screening cutoff) to 2.9 min (2×2×2 k-mesh, 1,263 bands, 600 eV screening cutoff) on 4 vCPUs (Intel Xeon), summing to 4.1 min.", "r²SCAN single point with band energies (2 atoms, 6×6×6 k-mesh, bands at 9 k-points): 1 s on 4 vCPUs (Intel Xeon).", "Together these used 17 vCPU-minutes."]}}